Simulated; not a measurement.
{"formula": "MgZnTe2", "space_group": "Pmc2_1", "property": "spin–orbit splittings at the band edges", "method": {"name": "r²SCAN with spin–orbit coupling", "program": "dft", "known_error": "In our tests on 11 semiconductors with no atom heavier than tellurium, r²SCAN's split-off energies were typically 5% under the measured ones (in Carrier and Wei, arXiv:cond-mat/0403409), while its gaps are usually too narrow, and its spin splittings have had only one test against measurement (Sakano et al., arXiv:1205.3005)."}, "notes": ["The bands, and so the gap, were made self-consistent with spin–orbit coupling, with no atom moved.", "The remaining notes are on the crystal's structure and ground state.", "The gap in r²SCAN+rVV10 is typically 20 to 30% too narrow, by our tests.", "With spin–orbit coupling a gap in r²SCAN+rVV10 is usually too narrow, so it needn't be nearer the real one than the gap without."], "structure": {"cell": {"a": 4.402, "b": 7.691, "c": 7.265}, "sites": [["Mg", "2a", 0, 0.1698, 0], ["Zn", "2b", 0.5, 0.3372, 0.4986], ["Te", "2a", 0, 0.1757, 0.3836], ["Te", "2b", 0.5, 0.3449, 0.8629]], "relaxed_in": "r²SCAN+rVV10", "starting_structure": "a calculated one from the Alexandria database"}, "values": {"r²SCAN_gap_without_the_coupling_eV": 2.21, "r²SCAN_gap_with_the_coupling_eV": 1.96, "valence_top_at": "Γ", "conduction_bottom_at": "Γ", "valence_spin_splitting_meV": 0, "valence_spin_splitting_coefficient_α_eV_Å": 0.06, "conduction_spin_splitting_meV": 0, "conduction_spin_splitting_coefficient_α_eV_Å": 0.18}, "ground_state": {"method": "r²SCAN+rVV10", "program": "dft", "energy_above_hull_meV_per_atom": 21, "magnetic_order": "none"}, "notes_on_the_results": {"notes": ["Without the coupling, the valence edge at Γ has three levels within 99 meV. With it, the second pair of levels there lies 60 meV lower than the first, and the third 735 meV lower. The closest fit to one threefold level has a split-off energy of 702 meV. That doesn't count as a value, since without the coupling another level lies 583 meV lower, and the coupling here may be strong enough to mingle the two.", "Without the coupling, the conduction edge isn't a threefold level that lies clear of the other bands, so it gets no split-off energy.", "Spins at the valence edge: the band's two branches lie within 1 meV of each other. Near Γ they part by 2αk, with a linear coefficient α of 0.06 eV Å along [1 0 0], under 0.05 along [0 1 0], and next to nothing at right angles to both. The spins circle round the point at right angles to k, in Rashba's pattern. Their component along any one axis makes up at most 77% of their squared length, with each direction of k weighted by its splitting squared. But the spin–orbit field that splits the branches keeps less to one axis than the spins do, since they follow it more fully along some axes than along others. The field's share, which is the largest α² over the sum of α² along α's three principal axes, is 70%, and counts as the overall share. Rashba's pattern makes up 92% of the spins' squared length, with the same weights.", "Spins at the conduction edge: the band's two branches lie within 1 meV of each other. Near Γ they part by 2αk, with a linear coefficient α of 0.18 eV Å along [1 0 0], 0.07 along [0 1 0], and next to nothing at right angles to both. The spins mix Rashba's pattern with Dresselhaus's. Their component along any one axis makes up at most 86% of their squared length, with each direction of k weighted by its splitting squared. Rashba's pattern makes up 85% of the spins' squared length, with the same weights."]}, "run_times": {"this_property": ["r²SCAN single point, 2 runs (8 atoms): 8 s (54 k-points) and 17 s (160 k-points) on 4 vCPUs (AMD EPYC).", "r²SCAN single point with band energies, 2 runs (8 atoms, 54 k-points): 9 s (bands at 4 k-points) and 20 s (bands at 68 k-points) on 4 vCPUs (AMD EPYC).", "r²SCAN+SOC single point with band energies (8 atoms, 54 k-points, with a search for the band edges over many further k-points): 34 s on 16 vCPUs (AMD EPYC).", "Together these used 13 vCPU-minutes."]}}